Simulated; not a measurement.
{"formula": "Li2LaYSe4", "space_group": "P2/m", "property": "orbital make-up of the electronic states", "method": {"name": "r²SCAN, with Löwdin's projections of the states", "program": "our DFT code", "known_error": "In our tests on 61 crystals, our DFT code and VASP agreed within 0.05 eV on a centre and 1 point on a share nine times in ten, but another choice of orbitals often changes a share by 10 to 60% of itself, and typically moves a centre by 0.1 eV, or by 0.3 for an early metal's d and 0.7 for a metal's p."}, "notes": ["Our DFT code projects the states on free atoms' orbitals, made orthogonal by Löwdin's method, and our own script averages over energy, so counts and shares are approximate.", "A shell's centre is the mean energy of the middle 80% of its filled states, over all its element's atoms, and its marks are the means around their 10% and 90% points. Its count includes its share of the bonds, so a formally empty shell has one too.", "The shares of the highest filled and the lowest empty state are means over any states that are degenerate with them. Those within 0.3 eV can differ, since a flatter band nearby can outweigh that state.", "The rest of the states lies in shells that aren't named, such as most elements' outer s, or in no orbital, as between the atoms. Most metals' empty p shells aren't projected on, so their neighbours' counts and shares take in part of that weight.", "The d shells of La and Y are wide enough to take in part of the neighbours' states, so their weight in the filled states can be too high.", "The f shell of La is empty in the free atom, so its count is mixed in from other states, and its weight in the filled states depends much on the projection.", "These states are calculated without spin–orbit coupling, which would split Se 4p.", "The remaining notes are on the crystal's structure and ground state.", "The gap in r²SCAN is typically 20 to 30% too narrow, by our tests."], "structure": {"cell": {"a": 6.945, "b": 4.18, "c": 7.254, "beta": 110.38}, "sites": [["Li", "1a", 0, 0, 0], ["Li", "1f", 0, 0.5, 0.5], ["La", "1e", 0.5, 0.5, 0], ["Y", "1g", 0.5, 0, 0.5], ["Se", "2m", 0.2423, 0, 0.7355], ["Se", "2n", 0.2468, 0.5, 0.2593]], "relaxed_in": "r²SCAN", "starting_structure": "a calculated one from the Alexandria database"}, "values": {"filled_shells": {"La 5d": {"electrons_per_atom": 1.8, "centre_eV": null, "lower_mark_eV": null, "upper_mark_eV": -1.0}, "La 4f": {"electrons_per_atom": 0.2, "centre_eV": -1.02, "lower_mark_eV": -3.8, "upper_mark_eV": -0.3}, "Y 4d": {"electrons_per_atom": 1.8, "centre_eV": null, "lower_mark_eV": null, "upper_mark_eV": -1.0}, "Se 4p": {"electrons_per_atom": 4.9, "centre_eV": -1.64, "lower_mark_eV": -2.8, "upper_mark_eV": -0.6}}, "shares_within_0.3_eV_of_the_valence_band_top_percent": {"Se 4p": 92, "La 4f": 4, "La 5d": 1, "Y 4d": 1, "the rest": 2}, "shares_within_0.3_eV_of_the_conduction_band_bottom_percent": {"La 5d": 42, "Y 4d": 40, "Se 4p": 9, "La 4f": 2, "the rest": 7}, "shares_of_the_highest_filled_state_percent": {"Se 4p": 92, "La 4f": 6, "the rest": 3}, "shares_of_the_lowest_empty_state_percent": {"Y 4d": 45, "La 5d": 40, "Se 4p": 8, "the rest": 7}}, "ground_state": {"method": "r²SCAN", "program": "our DFT code", "energy_above_hull_meV_per_atom": 26, "magnetic_order": "none"}, "notes_on_the_results": {"notes": ["Part of La 5d lies far down, among the s bands, which pull its lower mark down to −10.8 eV, and can pull its centre too, which comes out at −2.77 eV, so neither is given as a value.", "Part of Y 4d lies far down, among the s bands, which pull its lower mark down to −10.6 eV, and can pull its centre too, which comes out at −2.68 eV, so neither is given as a value.", "Energies are from the valence-band top, and states are counted down to −12 eV, or −17 for La 5d, Y 4d and Se 4p. A shell may have gaps between its marks, so its centre is a mean and needn't be a level. Weight in a distant band can pull a mark far out, and the centre too."]}, "run_times": {"this_property": ["Our DFT code, r²SCAN single point with density of states (8 atoms, 96 k-points, 936-point k-mesh for the density of states): 25 s on 16 vCPUs (Intel Xeon)."]}}